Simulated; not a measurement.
{"formula": "KMg2FeAlSi3O12", "space_group": "P1", "property": "relaxed structure and formation energy", "method": {"name": "r²SCAN+U (U = 2.5 eV on Fe)", "program": "dft", "known_error": "On oxides and halides with a U in our tests, it missed measured formation enthalpies by 0.03 eV per atom and volumes by 1% on average. Its competing phases and elements may have used any of our builds. Put on one zero, their energies agreed within 0.13 meV per atom in nine of ten, but about one magnetic run in fifty ended in another state."}, "notes": ["A learned potential took the relaxation's first steps, and DFT finished it. No distortion of lower symmetry was looked for, except any that an order of spins or orbitals brings, so the crystal may be unstable against one.", "The hull is built from a list of measured and predicted phases of these elements, in the same method. Most of those were relaxed by a learned potential and then loosely by DFT, which in a few left the potential's cell as it was.", "The energies of the metals with a U, and of O₂, F₂ and Cl₂, each have a shift that is fitted to measured formation enthalpies.", "A label such as Mg1 counts that element's sites, in the structure's order.", "Our list of phases has no other structure of this formula, so none was compared.", "The relaxed crystal is itself among the listed phases, one from the Materials Project.", "Its gap is called direct or indirect in the zone of the magnetic cell, which is twice as large as the crystal's primitive cell and folds its bands.", "In our tests on oxides, the gap in r²SCAN with a U missed measured ones by 0.5 eV on average, and was about as often too wide as too narrow.", "r²SCAN+U can choose the wrong magnetic order, or give one to a crystal that really has none."], "caution": "Some of these results are doubtful; see the notes after them.", "structure": {"cell": {"a": 5.241, "b": 5.277, "c": 10.202, "alpha": 85.88, "beta": 81.14, "gamma": 60.61}, "sites": [["K", "1a", 0.0018, 0.0048, -0.0094], ["Mg", "1a", 0.1655, 0.6844, 0.4694], ["Mg", "1a", 0.8438, 0.3288, 0.4685], ["Fe", "1a", 0.4979, 0.0036, 0.4684], ["Al", "1a", 0.6015, 0.6791, 0.1967], ["Si", "1a", 0.2686, 0.3403, 0.1933], ["Si", "1a", 0.411, 0.3317, 0.7449], ["Si", "1a", 0.7463, 0.6674, 0.7451], ["O", "1a", 0.0609, 0.504, 0.8052], ["O", "1a", 0.1771, 0.0109, 0.5651], ["O", "1a", 0.2122, 0.3384, 0.359], ["O", "1a", 0.3724, 0.5741, 0.1407], ["O", "1a", 0.4631, 0.3343, 0.5847], ["O", "1a", 0.5124, 0.0227, 0.1362], ["O", "1a", 0.5411, 0.6791, 0.3723], ["O", "1a", 0.5589, 0.0003, 0.8031], ["O", "1a", 0.5649, 0.4965, 0.8032], ["O", "1a", 0.8053, 0.6655, 0.5858], ["O", "1a", 0.8205, 0.0044, 0.3841], ["O", "1a", 0.9623, 0.4309, 0.139]], "relaxed_in": "r²SCAN+U (U = 2.5 eV on Fe)", "before_relaxation": {"source": "a calculated one from the Materials Project", "space_group": "P1", "cell": {"a": 5.303, "b": 5.335, "c": 10.443, "alpha": 86.15, "beta": 81.35, "gamma": 60.53}, "sites": [["K", "1a", 0, 0, 0], ["Mg", "1a", 0.1658, 0.6838, 0.4694], ["Mg", "1a", 0.8438, 0.3279, 0.4687], ["Fe", "1a", 0.4986, 0.0028, 0.4689], ["Al", "1a", 0.6024, 0.6749, 0.2008], ["Si", "1a", 0.2698, 0.3363, 0.1969], ["Si", "1a", 0.4107, 0.3343, 0.7419], ["Si", "1a", 0.7457, 0.6701, 0.7419], ["O", "1a", 0.0606, 0.5103, 0.8013], ["O", "1a", 0.1759, 0.0109, 0.563], ["O", "1a", 0.2132, 0.3363, 0.3603], ["O", "1a", 0.3788, 0.5651, 0.1443], ["O", "1a", 0.4631, 0.3352, 0.5839], ["O", "1a", 0.5097, 0.0173, 0.1402], ["O", "1a", 0.542, 0.675, 0.3734], ["O", "1a", 0.5554, 0.0034, 0.7998], ["O", "1a", 0.5671, 0.4974, 0.7996], ["O", "1a", 0.8036, 0.6678, 0.5847], ["O", "1a", 0.8222, 0.0031, 0.3847], ["O", "1a", 0.9635, 0.4313, 0.1426]]}}, "values": {"formation_energy_eV_per_atom": -2.851, "energy_above_hull_meV_per_atom": 33, "band_gap_eV": 1.74, "gap_is_direct": false, "least_direct_gap_eV": 1.78, "density_g_per_cm3": 3.05, "volume_Å3_per_atom": 12.14, "magnetic_order": "antiferromagnetic", "kind_of_order_is_decided_in_this_method": true, "net_moment_μB_per_formula_unit": 0.0, "dimensions_of_bonding": 3, "is_polar": true, "nearest_neighbours_Å": {"Si–O": 1.61, "Al–O": 1.72, "Fe–O": 1.78, "Mg–O": 2.03, "K–O": 2.71}, "neighbours": {"K": "12 O (3 at 2.71 to 2.72 and 9 at 3.22 to 3.41 Å) [1 more O at 3.98 Å]", "Mg1 and Mg2": "6 O at 2.03 to 2.16 Å [MgO₆ octahedron, angles 77 to 107°]", "Fe": "6 O at 1.78 to 2.16 Å [FeO₆ octahedron, uneven bonds, angles 84 to 99°]", "Al": "4 O (1 at 1.72, 2 at 1.73 and 1 at 1.77 Å) [AlO₄ tetrahedron]", "Si1, Si2 and Si3": "4 O at 1.61 to 1.67 Å [SiO₄ tetrahedron, angles 107 to 113°]", "O1, O8 and O9": "2 Si at 1.63 to 1.64 Å (136 to 138° apart) and 2 K at 3.22 to 3.28 Å", "O2 and O11": "1 Fe at 1.78 to 1.80 Å and 2 Mg at 2.03 to 2.07 Å", "O3, O5 and O10": "1 Si at 1.61 to 1.67 Å, 1 Fe at 2.06 to 2.16 Å and 2 Mg at 2.10 to 2.16 Å", "O4 and O12": "1 Si at 1.61 Å, 1 Al at 1.72 to 1.73 Å (Si–O–Al 132 to 133°) and 1 K at 2.71 Å", "O6": "1 Si at 1.61 Å, 1 Al at 1.73 Å (Si–O–Al 131°) and 2 K at 2.72 and 3.30 Å", "O7": "1 Al at 1.77 Å, 1 Fe at 1.93 Å and 2 Mg at 2.05 and 2.06 Å"}, "shortest_distances_of_other_pairs_Å": {"Mg–Fe": 2.96, "Mg–Mg": 2.96, "Si–Si": 3.04, "Al–Si": 3.04, "Fe–Al": 3.2, "Fe–Si": 3.27, "Mg–Al": 3.28, "Mg–Si": 3.29, "K–Si": 3.63, "K–Al": 3.67}, "lowest_mixture_of_other_formulas": [{"formula": "Mg2SiO4", "space_group": "Pnma", "share_of_atoms": 0.35, "formation_energy_eV_per_atom": -3.164, "structure_is_from": "the Materials Project"}, {"formula": "KAlSi3O8", "space_group": "P-1", "share_of_atoms": 0.325, "formation_energy_eV_per_atom": -3.138, "structure_is_from": "the Materials Project"}, {"formula": "KAlSiO4", "space_group": "P31c", "share_of_atoms": 0.175, "formation_energy_eV_per_atom": -3.109, "structure_is_from": "the Materials Project"}, {"formula": "Fe2O3", "space_group": "R-3c", "share_of_atoms": 0.125, "formation_energy_eV_per_atom": -1.703, "structure_is_from": "the Materials Project"}, {"formula": "O2", "share_of_atoms": 0.025}], "energy_above_that_mixture_meV_per_atom": 33}, "notes_on_the_results": {"notes": ["Through its 6 O, each Mg shares edges with 3 Mg and 3 Fe, and corners with 1 Al and 3 Si. Through its 6 O, Fe shares edges with 6 Mg, and corners with 1 Al and 3 Si. Through its 4 O, Al shares corners with 2 Mg, 1 Fe and 3 Si. Through its 4 O, Si1 shares corners with 2 Mg, 1 Fe and 3 Al. Through their 4 O, Si2 and Si3 each share corners with 2 Mg, 1 Fe and 3 Si (Si–O–Si 136 to 138°). That count leaves out K.", "The formation energy is relative to bcc K, hcp Mg, Fe's fitted energy, fcc Al, diamond Si and O₂'s fitted energy.", "Occupations of the d shells' natural orbitals, out of 1 for each spin, with U = 2.5 eV on Fe: Fe, majority 1.00 × 3, 0.99, 0.69 and minority 0.39, 0.25, 0.23, 0.20, 0.07.", "The electrons with a U may settle in several states, and this is the lowest that a search found in this cell."]}, "run_times": {"relaxation_and_ground_state": ["The learned potential PET-OMat, first guess at the structure, which DFT may not use (20 atoms): 10 s on 4 vCPUs (Intel Xeon).", "r²SCAN+U single point, 19 runs (spin-polarised): from 5 s (20 atoms, 40 k-points, light settings) to 34 s (40 atoms, 25 k-points, light settings) on 16 vCPUs, summing to 4.8 min.", "r²SCAN+U single point (20 atoms, 40 k-points, light settings): 25 s on 4 vCPUs (Intel Xeon).", "r²SCAN+U search for the lowest filling of the orbitals, 2 runs (spin-polarised, light settings): 27 s (20 atoms, 12 k-points) and 59 s (40 atoms, 6 k-points) on 4 vCPUs (Intel Xeon).", "r²SCAN+U relaxation, 4 runs (spin-polarised): from 18 s (20 atoms, 40 k-points, 8 steps) to 3.9 min (40 atoms, 84 k-points, 2 steps) on 16 vCPUs, summing to 6.7 min.", "r²SCAN+U single point with band energies, 2 runs (40 atoms, 84 k-points, spin-polarised): 46 s (bands at 14 k-points) and 3.2 min (bands at 70 k-points) on 16 vCPUs.", "Together these used 4.2 vCPU-hours."]}}